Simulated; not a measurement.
{"formula": "C4H8AgN3S", "space_group": "P2_1/m", "property": "one free layer's structure and bands, and the energy to peel it off the crystal", "method": {"name": "r²SCAN+rVV10, with HSE06 for the gap that is marked so", "program": "dft", "known_error": "In our tests its exfoliation energies lay within the wide scatter of measurements for three crystals and 35% under the one measurement for a fourth, the gaps of 11 monolayers were on average a fifth narrower than tunnelling spectra give on a substrate (which itself narrows them), and the ionisation energies of three dichalcogenides were within 0.15 eV of the usual values on a substrate, so that with the narrow gaps their affinities came out 0.4 to 0.6 eV too large, while wide-gap BN's ionisation energy was 1.5 eV too small. Those tests were all without HSE06."}, "notes": ["Energies are for each Å² that the layer has in the crystal.", "The layers touch through hydrogen atoms and may be held by hydrogen bonds, which hold none of the crystals in our tests.", "Here k is in the reciprocal vectors of the layer's cell.", "The layer's values leave out spin–orbit coupling.", "The shortest contact between the crystal's layers is H–H.", "The layer was relaxed with about 14 Å of vacuum between its images, keeping its symmetry, and wasn't tested for distortions or unstable vibrations.", "The space group and the ground state are the bulk crystal's, as are the sizes of the errors in the later notes, though their warnings about the method hold for the layer too.", "The remaining notes are on the crystal's structure and ground state.", "r²SCAN+rVV10 puts Cu's and Ag's filled d levels too high, so such a compound's gap is typically 0.6 to 1.1 eV too narrow, and can close."], "caution": "Some of these results are doubtful; see the notes after them.", "structure": {"free_layer": {"layer_group_in_its_standard_setting": "p11m", "cell": {"a": 7.569, "b": 6.116, "gamma": 96.6}, "columns": ["element", "x", "y", "height_Å"], "atoms": [["Ag", 0.558, 0.8074, 0.0], ["Ag", 0.9082, 0.0822, 0.0], ["C", 0.8127, 0.3872, -3.525], ["C", 0.549, 0.1771, -2.523], ["C", 0.2886, 0.3736, -2.097], ["C", 0.112, 0.8883, 0.0], ["C", 0.7774, 0.3606, 0.0], ["C", 0.2886, 0.3736, 2.097], ["C", 0.549, 0.1771, 2.523], ["C", 0.8127, 0.3872, 3.525], ["N", 0.6269, 0.3572, -3.139], ["N", 0.3847, 0.1825, -2.058], ["N", 0.2447, 0.8082, 0.0], ["N", 0.6745, 0.4878, 0.0], ["N", 0.3847, 0.1825, 2.058], ["N", 0.6269, 0.3572, 3.139], ["H", 0.8419, 0.2572, -4.207], ["H", 0.8381, 0.5461, -4.019], ["H", 0.2533, 0.4139, -3.123], ["H", 0.5683, 0.497, -3.043], ["H", 0.8984, 0.3851, -2.647], ["H", 0.3655, 0.517, -1.644], ["H", 0.3303, 0.0477, -1.555], ["H", 0.1671, 0.337, -1.515], ["H", 0.1671, 0.337, 1.515], ["H", 0.3303, 0.0477, 1.555], ["H", 0.3655, 0.517, 1.644], ["H", 0.8984, 0.3851, 2.647], ["H", 0.5683, 0.497, 3.043], ["H", 0.2533, 0.4139, 3.123], ["H", 0.8381, 0.5461, 4.019], ["H", 0.8419, 0.2572, 4.207], ["S", 0.6549, 0.9449, -2.348], ["S", 0.6549, 0.9449, 2.348]], "relaxed_in": "r²SCAN+rVV10"}, "bulk_crystal": {"cell": {"a": 6.942, "b": 14.713, "c": 7.06, "beta": 88.99}, "sites": [["Ag", "2e", 0.1018, 0.25, 0.4536], ["Ag", "2e", 0.379, 0.25, 0.128], ["C", "2e", 0.3017, 0.25, 0.6651], ["C", "2e", 0.8411, 0.25, 0.3166], ["C", "4f", 0.1932, 0.6082, 0.1703], ["C", "4f", 0.2574, 0.008, 0.6846], ["C", "4f", 0.4074, 0.0227, 0.226], ["N", "2e", 0.4157, 0.25, 0.7847], ["N", "2e", 0.6973, 0.25, 0.2338], ["N", "4f", 0.3755, 0.5666, 0.2168], ["N", "4f", 0.4189, 0.5513, 0.7227], ["H", "4f", 0.0966, 0.6118, 0.2944], ["H", "4f", 0.1221, 0.5702, 0.0591], ["H", "4f", 0.1346, 0.5345, 0.6495], ["H", "4f", 0.2229, 0.6767, 0.1205], ["H", "4f", 0.2189, 0.0487, 0.8093], ["H", "4f", 0.2888, 0.0537, 0.5658], ["H", "4f", 0.3956, 0.6192, 0.7254], ["H", "4f", 0.485, 0.6103, 0.2423], ["S", "4f", 0.2263, 0.0988, 0.1779]], "relaxed_in": "r²SCAN+rVV10", "starting_structure": "a measured one from the Crystallography Open Database"}}, "values": {"exfoliation_energy_meV_per_Å2": null, "exfoliation_energy_without_relaxing_the_layer_meV_per_Å2": 47.5, "layer_band_gap_eV": null, "layer_spacing_in_the_crystal_Å": 7.36, "shortest_contact_between_layers_Å": 2.17}, "ground_state": {"method": "r²SCAN+rVV10", "program": "dft", "energy_above_hull_meV_per_atom": 180, "magnetic_order": "none"}, "notes_on_the_results": {"notes": ["The state of the free layer is in doubt, since its cell was still changing at our limit on its steps. So the relaxed layer's figures are unreliable, and none is given as a value. Its structure is given as its runs left it.", "The layer changes its shape when it's freed, with atoms moving by up to 3.4 Å.", "The layer's gap comes out indirect, with its valence top at k = (0.5, 0) and its conduction bottom at Γ, but by under 0.1 eV, too little for the method to settle.", "In HSE06, by the DFT code, at the same positions and without spin–orbit coupling, the layer's gap is 4.50 eV, direct or nearly so. The crystal's gap in HSE06 is 4.74 eV.", "The lowest empty level lies so near the vacuum's that it may be a diffuse state, which spreads out from the layer's faces. Its depth, and so the gap and the affinity, can depend much on the functional."]}, "run_times": {"this_property": ["r²SCAN+rVV10 single point, 5 runs: from 13 s (34 atoms, 12 k-points, cell with vacuum) to 22 s (68 atoms, 32 k-points) on 16 vCPUs (AMD EPYC), summing to 88 s.", "r²SCAN+rVV10 relaxation in a fixed cell, 12 runs (34 atoms, 16 k-points, cell with vacuum): from 30 s (8 steps) to 71 s (19 steps) on 16 vCPUs (AMD EPYC), summing to 8.5 min.", "r²SCAN+rVV10 single point with band energies, 2 runs (34 atoms, 12 k-points, cell with vacuum): 30 s (bands at 32 k-points) and 41 s (bands at 49 k-points) on 16 vCPUs (AMD EPYC).", "HSE06 single point with band energies, 2 runs: 23 s (68 atoms, 8 k-points, bands at 3 k-points) and 24 s (34 atoms, 6 k-points, bands at 2 k-points, cell with vacuum) on 32 vCPUs (AMD EPYC).", "Together these used 3.4 vCPU-hours."]}}